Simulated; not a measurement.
{"formula": "Hf5S8", "space_group": "C2/m", "property": "band gap", "method": {"name": "HSE06, without phonons or spin–orbit coupling", "program": "dft", "known_error": "In our tests HSE06 closed several narrow gaps, of up to 0.3 eV, and an optical one of 0.75 eV. A zero can also be false where the real crystal has a lower symmetry."}, "notes": ["The calculation keeps the crystal's symmetry, so it could miss a gap that needs orbitals or charges to order, or atoms to pair."], "structure": {"cell": {"a": 12.107, "b": 7.203, "c": 8.622, "beta": 133.84}, "sites": [["Hf", "2a", 0, 0, 0], ["Hf", "4h", 0, 0.2611, 0.5], ["Hf", "4i", 0.2586, 0, 0.0077], ["S", "4i", 0.0353, 0, 0.3305], ["S", "4i", 0.4574, 0, 0.6657], ["S", "8j", 0.2084, 0.2478, 0.1707]], "relaxed_in": "r²SCAN", "starting_structure": "a guess, made by putting other elements into another crystal's structure, and relaxing or resizing it with learned potentials"}, "values": {"band_gap_eV": 0.0}, "ground_state": {"method": "r²SCAN", "program": "dft", "energy_above_hull_meV_per_atom": 29, "band_gap_eV": 0.0, "band_gap_with_spin_orbit_eV": 0.0, "magnetic_order": "none"}, "notes_on_the_results": {"notes": ["The remaining notes are on the crystal's structure and ground state.", "The crystal lies 29 meV per atom above another structure of this formula, one built by analogy with a form of InHf₄S₈, in space group R-3m."]}, "run_times": {"this_property": ["HSE06 single point with band energies (13 atoms, 4×4×4 k-mesh, bands at 5 k-points): 3.7 min on 16 vCPUs (AMD EPYC)."]}}